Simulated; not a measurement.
{"formula": "Cs2URu3O12", "space_group": "R-3m", "property": "relaxed structure and formation energy", "method": {"name": "r²SCAN", "program": "dft", "known_error": "On compounds of Pa to Cm in our tests, with or without rVV10, it missed over 50 measured formation enthalpies by 0.07 to 0.08 eV per atom and 147 volumes by 2.2% on average. Its competing phases and elements may have used any of our builds. Put on one zero, their energies agreed within 0.13 meV per atom in nine of ten, but about one magnetic run in fifty ended in another state."}, "notes": ["A learned potential took the relaxation's first steps, and DFT finished it. No distortion of lower symmetry was looked for, except any that an order of spins or orbitals brings, so the crystal may be unstable against one.", "The values with spin–orbit coupling rest on a further run, with no atom moved and the spins started along c. All the others leave it out. With Pa to Cm we haven't tested the coupling's effect on the formation energy against measurement, and it can differ much between functionals and between programs.", "The hull is built from a list of measured and predicted phases of these elements, in the same method. Most of those were relaxed by a learned potential and then loosely by DFT, which in a few left the potential's cell as it was.", "In our tests the cohesive energies of 22 transition metals missed by 0.4 eV per atom on average, and a compound carries its elements' errors in proportion.", "In our tests the cohesive energies of Th to Cm missed by up to 1 eV per atom.", "The states at the Fermi level are averaged over about 0.1 eV.", "A label such as O1 counts that element's sites, in the structure's order.", "The formation energy is relative to bcc Cs, α-U, hcp Ru and O₂ molecules.", "Our list of phases has no other structure of this formula, so none was compared.", "Uranium has no stable isotope, so this crystal is radioactive.", "A non-collinear magnetic order, of which none was calculated, may be lower.", "Without a U, r²SCAN can turn an insulating oxide or halide with moments into a metal.", "The magnetic orders were compared without spin–orbit coupling, which is strong on Ru, and can change which is lowest.", "r²SCAN can give a metal moments that are too large, or that the real one lacks, and can choose the wrong order."], "structure": {"cell": {"a": 7.187, "c": 18.718}, "sites": [["Cs", "6c", 0, 0, 0.3838], ["U", "3a", 0, 0, 0], ["Ru", "9d", 0.5, 0, 0.5], ["O", "18h", 0.1262, 0.8738, 0.1806], ["O", "18h", 0.1351, 0.8649, 0.9355]], "relaxed_in": "r²SCAN", "before_relaxation": {"source": "a calculated one from the Alexandria database", "space_group": "R-3m", "cell": {"a": 7.251, "c": 18.928}, "sites": [["Cs", "6c", 0, 0, 0.3821], ["U", "3a", 0, 0, 0], ["Ru", "9d", 0.5, 0, 0.5], ["O", "18h", 0.1257, 0.8743, 0.1786], ["O", "18h", 0.1356, 0.8644, 0.9368]]}}, "values": {"formation_energy_eV_per_atom": -1.751, "energy_above_hull_meV_per_atom": 0, "cohesive_energy_eV_per_atom": 5.07, "band_gap_eV": 0.0, "states_at_fermi_level_per_eV_per_atom": 0.22, "unenhanced_sommerfeld_coefficient_mJ_per_K2_per_mol_of_atoms": 0.52, "density_g_per_cm3": 5.94, "volume_Å3_per_atom": 15.5, "magnetic_order": "antiferromagnetic", "kind_of_order_is_decided_in_this_method": true, "net_moment_μB_per_formula_unit": 0.0, "formation_energy_with_spin_orbit_eV_per_atom": -1.768, "band_gap_with_spin_orbit_eV": 0.0, "states_at_fermi_level_with_spin_orbit_per_eV_per_atom": 0.22, "dimensions_of_bonding": 3, "is_polar": false, "nearest_neighbours_Å": {"Ru–O": 1.89, "U–O": 2.07, "Cs–O": 3.21}, "neighbours": {"Cs": "15 O at 3.21 to 3.62 Å [3 more O at 4.12 Å]", "U": "6 O at 2.07 Å [UO₆ octahedron]", "Ru": "6 O (4 at 1.89 and 2 at 1.95 Å) [RuO₆ octahedron]", "O1": "2 Ru at 1.89 Å (143° apart) and 2 Cs at 3.21 and 3.55 Å", "O2": "1 Ru at 1.95 Å, 1 U at 2.07 Å and 3 Cs (1 at 3.27 and 2 at 3.62 Å)"}, "shortest_distances_of_other_pairs_Å": {"Ru–Ru": 3.59, "U–Ru": 3.75}, "lowest_mixture_of_other_formulas": [{"formula": "CsRuO4", "space_group": "Pnma", "share_of_atoms": 0.4, "formation_energy_eV_per_atom": -1.235, "structure_is_by_analogy": true}, {"formula": "Cs4U5O17", "space_group": "Pbcn", "share_of_atoms": 0.289, "formation_energy_eV_per_atom": -3.082}, {"formula": "RuO2", "space_group": "P4_2/mnm", "share_of_atoms": 0.233, "formation_energy_eV_per_atom": -1.193, "structure_is_from": "the Materials Project"}, {"formula": "Ru2O5", "space_group": "C2/c", "share_of_atoms": 0.078, "formation_energy_eV_per_atom": -1.031, "structure_is_from": "Alexandria"}], "energy_above_that_mixture_meV_per_atom": -8}, "notes_on_the_results": {"notes": ["Through its 6 O, U shares corners with 6 Ru. Through its 6 O, Ru shares corners with 2 U and 4 Ru (Ru–O–Ru 143°). That count leaves out Cs.", "In its magnetic order, a distortion strains the crystal by up to 0.3% and shifts atoms by up to 0.05 Å, which is averaged out in the structure that is given. Before that averaging, 2/3 of Ru has 6 O (2 at 1.88, 2 at 1.91 and 2 at 1.94 Å) and 1/3 has 6 O (4 at 1.89 and 2 at 1.97 Å)."]}, "run_times": {"relaxation_and_ground_state": ["The learned potential PET-OMat, first guess at the structure, which DFT may not use (18 atoms): 13 s on 4 vCPUs (AMD EPYC).", "r²SCAN single point, 4 runs (18 atoms): from 15 s (50 k-points, spin-polarised) to 19 s (128 k-points, light settings) on 4 vCPUs (Intel Xeon), summing to 69 s.", "r²SCAN single point, 13 runs: from 9 s (18 atoms, 100 k-points, spin-polarised, light settings) to 2.7 min (36 atoms, 192 k-points, spin-polarised) on 16 vCPUs, summing to 8.6 min.", "r²SCAN relaxation, 8 runs: from 57 s (18 atoms, 7×7×7 k-mesh, 4 steps) to 16 min (36 atoms, 72 k-points, spin-polarised, 9 steps) on 16 vCPUs, summing to 42 min.", "r²SCAN single point (18 atoms, 50 k-points, spin-polarised): 2.1 min on 4 vCPUs (Intel Xeon).", "r²SCAN single point with band energies (36 atoms, 192 k-points, bands at 149 k-points, spin-polarised): 8.1 min on 16 vCPUs (Intel Xeon).", "r²SCAN single point with density of states (36 atoms, 32 k-points, 256-point k-mesh for the density of states, spin-polarised): 78 s on 16 vCPUs (Intel Xeon).", "r²SCAN+SOC single point with density of states (36 atoms, 32 k-points, 256-point k-mesh for the density of states): 2.0 min on 16 vCPUs (AMD EPYC).", "Together these used 17 vCPU-hours."]}}